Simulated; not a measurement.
{"formula": "Ti5Mn4Co", "space_group": "P4/mmm", "property": "magnetic moments under pressure", "method": {"name": "r²SCAN, from cells of slightly less and more volume with the shape and atoms relaxed, at 0 K", "program": "dft", "known_error": "In our tests of r²SCAN on three strongly magnetic metals, the net moment's fall with pressure was within 12% of the measured one in two of them, but three times too small in YFe₂, and in 29 crystals whose d ln m/d ln V was 1 or more, another meta-GGA found no magnetic order in half, and typically differed by a factor of two in the rest."}, "notes": ["r²SCAN can give V, Cr or Mn moments that are too large, or that the real metal lacks, and may then make it far too soft. In one test, on ten metals in which a third or more of the atoms were of those elements and had at least 1 μB, three bulk moduli were 24 to 43% below the measured ones, and the rest within 18%.", "The remaining notes are on the crystal's structure and ground state.", "r²SCAN puts the magnetic metals Cr, Fe and Co too low in energy beside many of their compounds, so one that has been made can seem unstable, most of all where that element is among its competing phases.", "r²SCAN can give a metal moments that are too large, or that the real one lacks, and can choose the wrong order."], "caution": "The crystal's structure or ground state is in some doubt; see the notes after the results.", "values": {"log_moment_slope_with_log_volume": 4.71, "hydrostatic_bulk_modulus_GPa": 119}, "structure": {"cell": {"a": 2.996, "c": 14.975}, "sites": [["Ti", "1a", 0, 0, 0], ["Ti", "2g", 0, 0, 0.2058], ["Ti", "2g", 0, 0, 0.3998], ["Mn", "2h", 0.5, 0.5, 0.1012], ["Mn", "2h", 0.5, 0.5, 0.3031], ["Co", "1d", 0.5, 0.5, 0.5]], "relaxed_in": "r²SCAN", "starting_structure": "a calculated one from the Alexandria database"}, "ground_state": {"method": "r²SCAN", "program": "dft", "energy_above_hull_meV_per_atom": 6, "magnetic_order": "ferrimagnetic", "kind_of_order_is_decided_in_this_method": false}, "notes_on_the_results": {"notes": ["With 2% less and more volume (steps of 0.02 in ln V), and the shape and atoms relaxed, in the same magnetic order, the pressure changes by +2.65 and −2.09 GPa, which is a bulk modulus of 119 GPa. Each 1% of volume changes a by 0.34% and c by 0.32%.", "The integral of the spin density's size, which is 1.11 μB per atom, changes by −8.80% when squeezed and by +10.05% when stretched, so d ln m/d ln V is 4.71. The net moment changes by −0.106 and +0.161 μB per formula unit.", "The remaining notes are on the crystal's structure and ground state.", "The magnetic order is undecided, since the lowest states are too close to rank with confidence."]}, "run_times": {"this_property": ["r²SCAN relaxation in a fixed cell, 5 runs (10 atoms, 676 k-points, spin-polarised): from 26 s (3 steps) to 59 s (5 steps) on 16 vCPUs (AMD EPYC), summing to 3.2 min."]}}